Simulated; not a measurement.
{"formula": "Y2GeRuO8", "space_group": "C2", "property": "relaxed structure and formation energy", "method": {"name": "r²SCAN", "program": "dft", "known_error": "On oxides and halides in our tests, it missed measured formation enthalpies by 0.07 eV per atom and volumes by 1% on average. Its competing phases and elements may have used any of our builds. Put on one zero, their energies agreed within 0.13 meV per atom in nine of ten, but about one magnetic run in fifty ended in another state."}, "notes": ["A learned potential took the relaxation's first steps, and DFT finished it. No distortion of lower symmetry was looked for, except any that an order of spins or orbitals brings, so the crystal may be unstable against one.", "The hull is built from a list of measured and predicted phases of these elements, in the same method. Most of those were relaxed by a learned potential and then loosely by DFT, which in a few left the potential's cell as it was.", "In our tests the cohesive energies of 22 transition metals missed by 0.4 eV per atom on average, and a compound carries its elements' errors in proportion.", "A label such as Y1 counts that element's sites, in the structure's order.", "Our list of phases has no other structure of this formula, so none was compared.", "Its gap is called direct or indirect in the zone of the magnetic cell, which is twice as large as the crystal's primitive cell and folds its bands.", "The calculation leaves out spin–orbit coupling, which is strong on Ru, and can change or remove the moments, and with them the order and any gap.", "r²SCAN can choose the wrong magnetic order, or give one to a crystal that really has none."], "caution": "Some of these results are doubtful; see the notes after them.", "values": {"formation_energy_eV_per_atom": -2.442, "energy_above_hull_meV_per_atom": 18, "cohesive_energy_eV_per_atom": 5.87, "band_gap_eV": 0.64, "gap_is_direct": false, "least_direct_gap_eV": 0.67, "density_g_per_cm3": 5.62, "volume_Å3_per_atom": 11.81, "magnetic_order": "antiferromagnetic", "kind_of_order_is_decided_in_this_method": true, "net_moment_μB_per_formula_unit": 0.0, "dimensions_of_bonding": 3, "is_polar": true, "nearest_neighbours_Å": {"Ge–O": 1.75, "Ru–O": 1.81, "Y–O": 2.24}, "neighbours": {"Y1 and Y2": "8 O at 2.24 to 2.51 Å", "Ge": "4 O (2 at 1.75 and 2 at 1.80 Å) [GeO₄ tetrahedron, angles 101 to 116°]", "Ru": "6 O (4 at 1.81 and 2 at 2.30 Å)", "O1 and O4": "1 Ru at 1.81 Å and 2 Y at 2.31 to 2.40 Å", "O2": "1 Ge at 1.75 Å and 2 Y at 2.24 and 2.31 Å", "O3": "1 Ge at 1.80 Å, 1 Ru at 2.30 Å and 2 Y at 2.43 and 2.51 Å"}, "shortest_distances_of_other_pairs_Å": {"Ge–Ru": 3.4, "Y–Ge": 3.46, "Y–Ru": 3.49, "Y–Y": 3.68}, "lowest_mixture_of_other_formulas": [{"formula": "YRuO4", "space_group": "P2_1/c", "share_of_atoms": 0.5, "formation_energy_eV_per_atom": -2.301, "structure_is_from": "Alexandria"}, {"formula": "Y2Ge2O7", "space_group": "Fd-3m", "share_of_atoms": 0.458, "formation_energy_eV_per_atom": -2.854, "structure_is_from": "the Materials Project"}, {"formula": "O2", "space_group": "C2/m", "share_of_atoms": 0.042, "formation_energy_eV_per_atom": -0.028, "structure_is_from": "the Materials Project"}], "energy_above_that_mixture_meV_per_atom": 18}, "structure": {"cell": {"a": 6.92, "b": 11.075, "c": 4.92, "beta": 131.24}, "sites": [["Y", "2a", 0, 0, 0], ["Y", "2b", 0, 0.2653, 0.5], ["Ge", "2a", 0, 0.5118, 0], ["Ru", "2b", 0, 0.724, 0.5], ["O", "4c", 0.1434, 0.8337, 0.4064], ["O", "4c", 0.1571, 0.4247, 0.9], ["O", "4c", 0.2183, 0.5976, 0.4112], ["O", "4c", 0.2259, 0.1712, 0.0533]], "relaxed_in": "r²SCAN", "before_relaxation": {"source": "a guess, made by putting other elements into another crystal's structure, and relaxing or resizing it with learned potentials", "space_group": "C2", "cell": {"a": 6.903, "b": 11.082, "c": 4.909, "beta": 130.98}, "sites": [["Y", "2a", 0, 0, 0], ["Y", "2b", 0, 0.2713, 0.5], ["Ge", "2a", 0, 0.5162, 0], ["Ru", "2b", 0, 0.7238, 0.5], ["O", "4c", 0.1416, 0.8374, 0.4007], ["O", "4c", 0.1556, 0.4297, 0.8968], ["O", "4c", 0.2169, 0.6018, 0.4092], ["O", "4c", 0.2269, 0.1785, 0.058]]}}, "notes_on_the_results": {"notes": ["In a separate calculation of its elastic constants at 0 K, a strain lowered the structure's energy, so it came out mechanically unstable. These values are for it undistorted.", "Through its 8 O, each Y shares edges with 4 Y and 2 Ru, and corners with 4 Ge and 2 Ru. Through its 4 O, Ge shares corners with 8 Y and 2 Ru. Through its 6 O, Ru shares edges with 4 Y, and corners with 4 Y and 2 Ge.", "The formation energy is relative to hcp Y (ferromagnetic in r²SCAN, unlike the real metal; the moments lower that metal by about 40 meV per Y atom), diamond Ge, hcp Ru and O₂ molecules.", "The relaxed crystal is itself among the listed phases, one built by analogy with a form of Gd₂GeMoO₈.", "Without a U, the gap in r²SCAN of a compound with moments on an open d shell can be several times too narrow."]}, "run_times": {"relaxation_and_ground_state": ["The learned potential PET-MAD, first guess at the structure, which DFT may not use (12 atoms): 12 s on 4 vCPUs (AMD EPYC).", "r²SCAN single point, 5 runs (12 atoms): from 15 s (144 k-points, light settings) to 25 s (160 k-points, spin-polarised, light settings) on 4 vCPUs (AMD EPYC), summing to 1.8 min.", "r²SCAN single point, 10 runs: from 14 s (12 atoms, 288 k-points, spin-polarised) to 65 s (24 atoms, 360 k-points, spin-polarised) on 16 vCPUs (AMD EPYC), summing to 3.8 min.", "r²SCAN relaxation, 3 runs (12 atoms): from 14 s (288 k-points, 3 steps) to 20 s (144 k-points, spin-polarised, 7 steps) on 16 vCPUs (AMD EPYC), summing to 49 s.", "r²SCAN single point with band energies, 3 runs (24 atoms, 360 k-points, spin-polarised): from 67 s (bands at 17 k-points) to 2.2 min (bands at 151 k-points) on 16 vCPUs (AMD EPYC), summing to 4.5 min.", "Together these used 2.6 vCPU-hours."]}}